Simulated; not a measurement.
{"material": "VIr₃ on c-BN(110)", "family": "contacts to nitride semiconductors", "design": {"semiconductor": "c-BN", "face": "(110)", "contact": "VIr3"}, "name": "VIr₃ on c-BN(110)", "semiconductor": "c-BN", "semiconductor_face": "(110)", "contact": "VIr3", "contact_structure": "relaxed from COD 1538096", "contact_space_group": "Pm-3m", "spin": "none, so any magnetic order is left out", "terminating_element": null, "segregated_element": null, "method": "Periodic cells of alternating semiconductor and contact, each with two interfaces and its own orientation of the contact, which takes the strain. The learned potential PET-MAD chose each cell's endings and arrangement. Our DFT code then relaxed all but the semiconductor's middle in r²SCAN (PAW, 480 eV). A barrier joins r²SCAN's Fermi level to the bulk's HSE06 band edges through the electrostatic potential in that middle, with spin–orbit coupling in the valence edge. It and the interface energy are means of the cell's two interfaces. The interface energy is against the bulk semiconductor and the strained contact, whose strain energy is the learned potential's, at the chemical potentials given, which are in the middle of any range that is left free, and against the pure element for any added atoms. That with no reservoir has each cell at the potentials that favour it least, of those that the two crystals allow. A relaxation has settled once its forces are under 0.12 eV/Å and the next step promises under 0.03 eV, or once they are under 0.35 eV/Å and two steps have gained under 0.03 eV.", "check_against_measurements": {"summary": "This method failed its comparison with measurements on such contacts. Against published electron barriers of 13 contacts on GaN and AlN, it was 1.16 eV off (root mean square), though studies of n-type and p-type layers differ by more than that among themselves. Within one study, the difference between two contacts was 1.00 eV off, which is worse than the 0.42 eV of predicting none. AlGaN₂, BN, most compounds and interface energies are unchecked. That comparison came before the search was made to favour stoichiometric faces, and a rerun of most of its cases was still worse than predicting none. The calculated gaps of GaN and AlN are 3.15 and 5.61 eV, against a measured 3.43 (Liu et al., MRS Proceedings) and 6.02 (Physical Review B 82, 075208, 2010). So these values are this method's, and aren't known to be a real contact's.", "properties": {}}, "notes": ["every interface is clean and at 0 K; the search lets the outer 3 to 4 Å of each crystal mix, which for a reactive metal can take up most or all of the contact, as that may be only 11 Å thick", "the search is short and can miss the lowest arrangement, and the barriers have no image lowering or band bending", "the k-mesh is shifted to leave out the zone's centre, so states at a band's very edge aren't sampled; a negative barrier means that the Fermi level lies in the band, and its size is rough", "VASP supplied the band edges' small steps from the k-mesh to the true extrema, and the spin–orbit shift", "in choosing the cells, any more or less N than a stoichiometric face has was priced at whichever end of the semiconductor's range of chemical potentials favours it least"], "electron_barrier_eV": 3.27, "hole_barrier_eV": 2.51, "hse06_band_gap_eV": 5.78, "interface_energy_J_per_m2": 4.02, "interface_energy_with_no_reservoir_J_per_m2": 4.43, "values_are": "means over the cells", "cells_without_a_result": 0, "barrier_standard_error_eV": 0.3, "barrier_standard_error_is": "from these cells' scatter", "chemical_potentials_against_the_elements_eV": {"B": -1.32, "N": -1.32, "V": -1.07, "Ir": -0.36}, "cells": [{"contact_face": "(100)", "contact_strains_percent": [0.6, -5.1], "area_angstrom2": 55.4, "formula": "B90Ir40N90V16", "electron_barrier_eV": 3.58, "hole_barrier_eV": 2.21, "interface_energy_J_per_m2": 4.15, "k_mesh": [4, 4, 1], "largest_force_eV_per_angstrom": 0.254, "relaxation_settled": true, "thickest_mixed_layer_angstrom": 0.0, "contact_atoms": 56, "contact_atoms_over_3.6_angstrom_from_the_semiconductors": 40, "structure_from_the_learned_potential": {"lattice_angstrom": [[0.0, 7.227, 0.0], [-7.665, 0.0, 0.0], [2.543, 0.014, 33.231]], "species": ["Ir", "Ir", "Ir", "Ir", "Ir", "Ir", "Ir", "Ir", "Ir", "Ir", "V", "V", "V", "V", "Ir", "Ir", "B", "B", "N", "N", "N", "N", "N", "N", "B", "B", "B", "B", "B", "N", "B", "N", "B", "B", "N", "N", "N", "N", "B", "B", "B", "B", "N", "N", "N", "N", "B", "B", "B", "B", "N", "N", "N", "B", "B", "B", "N", "B", "N", "B", "N", "N", "N", "B", "B", "B", "B", "B", "N", "B", "B", "N", "N", "N", "N", "N", "N", "N", "N", "N", "N", "N", "B", "B", "B", "B", "B", "B", "N", "N", "N", "N", "N", "N", "B", "B", "B", "B", "B", "B", "N", "N", "N", "N", "N", "N", "B", "B", "B", "B", "B", "B", "N", "N", "N", "N", "N", "N", "B", "B", "B", "B", "B", "B", "N", "N", "N", "N", "N", "N", "B", "B", "B", "B", "B", "B", "N", "N", "N", "N", "N", "N", "B", "B", "B", "B", "B", "B", "B", "B", "N", "N", "N", "N", "B", "N", "B", "B", "N", "B", "N", "B", "N", "B", "B", "B", "N", "N", "N", "N", "B", "B", "B", "B", "N", "N", "N", "N", "B", "B", "B", "B", "N", "N", "B", "B", "B", "B", "N", "N", "N", "N", "N", "N", "B", "B", "Ir", "Ir", "V", "V", "V", "V", "Ir", "Ir", "Ir", "Ir", "Ir", "Ir", "Ir", "Ir", "Ir", "Ir", "V", "V", "V", "V", "Ir", "Ir", "Ir", "Ir", "Ir", "Ir", "Ir", "Ir", "Ir", "Ir", "Ir", "Ir", "V", "V", "V", "V", "Ir", "Ir", "Ir", "Ir"], "cartesian_positions_angstrom": [[-6.377, 6.084, -13.423], [-6.377, 2.47, -13.423], [-4.44, 4.279, -13.384], [-4.44, 0.665, -13.384], [-0.649, 0.665, -13.382], [-0.649, 4.278, -13.382], [-2.545, 6.078, -13.235], [-2.545, 2.465, -13.235], [-6.376, 4.346, -11.534], [-6.377, 0.733, -11.534], [-4.566, 6.127, -11.513], [-0.52, 6.126, -11.512], [-4.566, 2.514, -11.513], [-0.52, 2.514, -11.513], [-2.551, 0.673, -11.248], [-2.551, 4.285, -11.248], [-6.382, 5.439, -9.584], [-6.383, 1.827, -9.586], [-5.07, 6.262, -9.55], [-5.072, 2.65, -9.551], [-0.03, 6.261, -9.552], [-0.027, 2.65, -9.555], [-2.552, 2.782, -9.482], [-2.549, 6.397, -9.488], [-1.342, 1.869, -9.477], [-1.344, 5.48, -9.478], [-3.758, 1.867, -9.475], [-3.754, 5.482, -9.478], [-5.092, 3.612, -8.324], [-6.383, 4.482, -8.33], [-5.097, -0.001, -8.324], [-6.385, 0.872, -8.335], [-0.005, 3.607, -8.327], [-0.008, -0.003, -8.327], [-3.814, 4.517, -8.277], [-1.29, 0.9, -8.273], [-3.817, 0.9, -8.272], [-1.281, 4.513, -8.275], [-2.552, 0.025, -8.243], [-2.548, 3.643, -8.242], [-6.39, 5.415, -7.027], [-6.383, 1.799, -7.03], [-5.111, 2.707, -7.027], [-5.11, 6.315, -7.03], [-0.002, 6.323, -7.026], [-7.661, 2.705, -7.028], [-3.835, 5.423, -6.992], [-1.272, 1.811, -6.988], [-3.835, 1.815, -6.991], [-1.275, 5.427, -6.992], [-2.554, 2.711, -6.993], [-2.559, 6.323, -6.991], [-6.389, 4.507, -5.754], [0.001, -0.002, -5.741], [-5.107, 3.615, -5.746], [-5.111, 0.001, -5.751], [-6.39, 0.899, -5.752], [0.002, 3.608, -5.745], [-1.28, 0.898, -5.73], [-2.547, 3.615, -5.725], [-1.27, 4.52, -5.73], [-3.835, 0.902, -5.737], [-3.828, 4.515, -5.735], [-2.559, -0.002, -5.724], [-6.387, 1.81, -4.466], [-6.381, 5.42, -4.471], [-1.277, 1.807, -4.457], [-1.271, 5.422, -4.453], [0.005, 6.321, -4.469], [-3.833, 5.416, -4.458], [-3.832, 1.804, -4.46], [-5.105, 6.325, -4.477], [-0.003, 2.708, -4.471], [-5.108, 2.709, -4.474], [-2.556, 2.708, -4.462], [-2.554, 6.318, -4.464], [-1.278, 4.517, -3.194], [-1.278, 0.903, -3.194], [-6.387, 4.517, -3.194], [-6.387, 0.903, -3.194], [-3.832, 4.517, -3.194], [-3.832, 0.903, -3.194], [0.0, 0.0, -3.194], [0.0, 3.613, -3.194], [-5.11, 0.0, -3.194], [-5.11, 3.613, -3.194], [-2.555, 0.0, -3.194], [-2.555, 3.613, -3.194], [0.0, 6.323, -1.916], [0.0, 2.71, -1.916], [-5.11, 6.323, -1.916], [-5.11, 2.71, -1.916], [-2.555, 6.323, -1.916], [-2.555, 2.71, -1.916], [-6.387, 1.807, -1.916], [-6.387, 5.42, -1.916], [-3.832, 1.807, -1.916], [-3.832, 5.42, -1.916], [-1.278, 1.807, -1.916], [-1.278, 5.42, -1.916], [-6.387, 0.903, -0.639], [-6.387, 4.517, -0.639], [-3.832, 0.903, -0.639], [-3.832, 4.517, -0.639], [-1.278, 0.903, -0.639], [-1.278, 4.517, -0.639], [-5.11, 3.613, -0.639], [-5.11, 7.227, -0.639], [-2.555, 3.613, -0.639], [-2.555, 7.227, -0.639], [0.0, 3.613, -0.639], [0.0, 7.227, -0.639], [-5.11, 2.71, 0.639], [-5.11, 6.323, 0.639], [-2.555, 2.71, 0.639], [-2.555, 6.323, 0.639], [-7.665, 2.71, 0.639], [-7.665, 6.323, 0.639], [-3.832, 5.42, 0.639], [-3.832, 1.807, 0.639], [-1.278, 5.42, 0.639], [-1.278, 1.807, 0.639], [-6.387, 5.42, 0.639], [-6.387, 1.807, 0.639], [-3.832, 4.517, 1.916], [-3.832, 0.903, 1.916], [-1.278, 4.517, 1.916], [-1.278, 0.903, 1.916], [-6.387, 4.517, 1.916], [-6.387, 0.903, 1.916], [-2.555, 0.0, 1.916], [-2.555, 3.613, 1.916], [0.0, 0.0, 1.916], [0.0, 3.613, 1.916], [-5.11, 0.0, 1.916], [-5.11, 3.613, 1.916], [-2.555, 6.323, 3.194], [-2.555, 2.71, 3.194], [0.0, 6.323, 3.194], [0.0, 2.71, 3.194], [-5.11, 6.323, 3.194], [-5.11, 2.71, 3.194], [-1.278, 1.807, 3.194], [-1.278, 5.42, 3.194], [-6.387, 1.807, 3.194], [-6.387, 5.42, 3.194], [-3.832, 1.807, 3.194], [-3.832, 5.42, 3.194], [-0.004, 3.618, 4.449], [-0.005, 0.002, 4.454], [-6.386, 4.511, 4.464], [-1.287, 0.902, 4.464], [-6.386, 0.899, 4.469], [-1.29, 4.514, 4.465], [-5.108, 3.612, 4.468], [-3.838, 4.513, 4.477], [-2.56, -0.0, 4.464], [-2.565, 3.611, 4.468], [-3.837, 0.901, 4.479], [-5.108, -0.006, 4.468], [-0.005, 2.714, 5.727], [-6.381, 5.426, 5.718], [-0.003, 6.322, 5.724], [-1.288, 1.811, 5.72], [-1.284, 5.422, 5.722], [-6.385, 1.812, 5.724], [-5.11, 2.706, 5.75], [-2.561, 6.316, 5.744], [-5.108, 6.323, 5.755], [-2.566, 2.705, 5.749], [-3.837, 5.414, 5.749], [-3.836, 1.799, 5.755], [-7.663, 3.653, 6.97], [-7.666, 0.04, 6.964], [-6.4, 4.518, 7.002], [-6.4, 0.903, 7.005], [-1.262, 4.515, 7.003], [-1.271, 0.899, 7.0], [-2.548, -0.004, 7.046], [-2.543, 3.615, 7.049], [-5.12, 3.614, 7.053], [-5.116, 0.005, 7.052], [-3.83, 0.875, 7.052], [-3.833, 4.489, 7.049], [-6.46, 1.875, 8.198], [-6.462, 5.492, 8.196], [-1.21, 1.879, 8.191], [-1.211, 5.488, 8.196], [0.0, 2.787, 8.201], [-0.006, 6.4, 8.198], [-2.523, 2.654, 8.272], [-5.151, 6.268, 8.272], [-5.145, 2.643, 8.268], [-2.524, 6.263, 8.27], [-3.839, 5.451, 8.302], [-3.83, 1.832, 8.304], [-0.002, 0.681, 9.961], [-7.666, 4.294, 9.961], [-5.635, 2.527, 10.228], [-5.636, 6.141, 10.229], [-2.027, 2.526, 10.228], [-2.028, 6.139, 10.228], [-3.833, 4.359, 10.258], [-3.832, 0.745, 10.259], [-7.666, 2.477, 11.95], [-7.667, 6.09, 11.95], [-5.772, 0.678, 12.103], [-5.772, 4.291, 12.102], [-1.896, 0.677, 12.105], [-1.896, 4.29, 12.104], [-3.834, 2.485, 12.145], [-3.834, 6.098, 12.145], [-1.902, 6.108, 14.068], [-5.752, 6.108, 14.069], [-1.902, 2.495, 14.068], [-5.752, 2.494, 14.069], [-3.836, 0.678, 14.046], [-0.004, 0.692, 14.001], [-3.836, 4.291, 14.046], [-0.004, 4.306, 14.001], [-1.917, 0.691, 15.976], [-5.75, 0.691, 15.976], [-1.917, 4.304, 15.976], [-5.75, 4.304, 15.976], [-3.834, 6.112, 15.976], [-7.666, 6.114, 15.976], [-3.834, 2.499, 15.976], [-7.666, 2.501, 15.976], [-1.902, 6.108, 17.881], [-5.753, 6.108, 17.88], [-1.902, 2.495, 17.881], [-5.753, 2.495, 17.88], [-3.836, 0.678, 17.906], [-0.004, 0.693, 17.949], [-3.836, 4.292, 17.906], [-0.004, 4.306, 17.949]]}, "structure_relaxed_in_r2scan": {"lattice_angstrom": [[0.0, 7.227, 0.0], [-7.665, 0.0, 0.0], [2.55, 0.023, 33.267]], "species": ["Ir", "Ir", "Ir", "Ir", "Ir", "Ir", "Ir", "Ir", "Ir", "Ir", "V", "V", "V", "V", "Ir", "Ir", "B", "B", "N", "N", "N", "N", "N", "N", "B", "B", "B", "B", "B", "N", "B", "N", "B", "B", "N", "N", "N", "N", "B", "B", "B", "B", "N", "N", "N", "N", "B", "B", "B", "B", "N", "N", "N", "B", "B", "B", "N", "B", "N", "B", "N", "N", "N", "B", "B", "B", "B", "B", "N", "B", "B", "N", "N", "N", "N", "N", "N", "N", "N", "N", "N", "N", "B", "B", "B", "B", "B", "B", "N", "N", "N", "N", "N", "N", "B", "B", "B", "B", "B", "B", "N", "N", "N", "N", "N", "N", "B", "B", "B", "B", "B", "B", "N", "N", "N", "N", "N", "N", "B", "B", "B", "B", "B", "B", "N", "N", "N", "N", "N", "N", "B", "B", "B", "B", "B", "B", "N", "N", "N", "N", "N", "N", "B", "B", "B", "B", "B", "B", "B", "B", "N", "N", "N", "N", "B", "N", "B", "B", "N", "B", "N", "B", "N", "B", "B", "B", "N", "N", "N", "N", "B", "B", "B", "B", "N", "N", "N", "N", "B", "B", "B", "B", "N", "N", "B", "B", "B", "B", "N", "N", "N", "N", "N", "N", "B", "B", "Ir", "Ir", "V", "V", "V", "V", "Ir", "Ir", "Ir", "Ir", "Ir", "Ir", "Ir", "Ir", "Ir", "Ir", "V", "V", "V", "V", "Ir", "Ir", "Ir", "Ir", "Ir", "Ir", "Ir", "Ir", "Ir", "Ir", "Ir", "Ir", "V", "V", "V", "V", "Ir", "Ir", "Ir", "Ir"], "cartesian_positions_angstrom": [[-6.381, 6.068, -13.412], [-6.381, 2.455, -13.412], [-4.444, 4.259, -13.38], [-4.443, 0.646, -13.38], [-0.654, 0.645, -13.378], [-0.654, 4.258, -13.378], [-2.549, 6.06, -13.228], [-2.549, 2.446, -13.228], [-6.381, 4.326, -11.548], [-6.381, 0.713, -11.549], [-4.57, 6.128, -11.495], [-0.528, 6.129, -11.494], [-4.569, 2.514, -11.495], [-0.529, 2.515, -11.495], [-2.551, 0.667, -11.267], [-2.551, 4.28, -11.267], [-6.389, 5.435, -9.596], [-6.388, 1.822, -9.597], [-5.082, 6.256, -9.564], [-5.081, 2.644, -9.564], [-0.03, 6.259, -9.563], [-0.029, 2.643, -9.564], [-2.555, 2.796, -9.483], [-2.554, 6.407, -9.486], [-1.362, 1.855, -9.489], [-1.361, 5.468, -9.489], [-3.747, 1.856, -9.487], [-3.748, 5.47, -9.487], [-5.098, 3.612, -8.338], [-6.388, 4.482, -8.345], [-5.098, -0.003, -8.336], [-6.384, 0.872, -8.344], [-0.012, 3.612, -8.339], [-0.011, 0.004, -8.34], [-3.825, 4.522, -8.285], [-1.289, 0.908, -8.286], [-3.824, 0.907, -8.286], [-1.286, 4.521, -8.286], [-2.556, 0.034, -8.25], [-2.555, 3.652, -8.247], [-6.392, 5.414, -7.048], [-6.389, 1.804, -7.047], [-5.11, 2.707, -7.036], [-5.114, 6.32, -7.033], [0.001, 6.327, -7.037], [-7.665, 2.712, -7.034], [-3.838, 5.429, -7.006], [-1.272, 1.816, -7.009], [-3.836, 1.814, -7.008], [-1.27, 5.43, -7.009], [-2.555, 2.713, -6.996], [-2.554, 6.325, -6.996], [-6.386, 4.517, -5.76], [0.002, 0.001, -5.753], [-5.116, 3.61, -5.754], [-5.116, -0.002, -5.752], [-6.388, 0.904, -5.762], [0.006, 3.612, -5.752], [-1.278, 0.904, -5.743], [-2.553, 3.614, -5.732], [-1.272, 4.517, -5.744], [-3.835, 0.899, -5.744], [-3.836, 4.513, -5.743], [-2.555, -0.002, -5.732], [-6.388, 1.804, -4.476], [-6.389, 5.419, -4.475], [-1.274, 1.805, -4.468], [-1.274, 5.417, -4.468], [0.0, 6.324, -4.473], [-3.834, 5.417, -4.469], [-3.836, 1.803, -4.47], [-5.111, 6.32, -4.472], [0.002, 2.709, -4.471], [-5.112, 2.708, -4.471], [-2.556, 2.707, -4.463], [-2.554, 6.32, -4.461], [-1.278, 4.517, -3.194], [-1.278, 0.903, -3.194], [-6.387, 4.517, -3.194], [-6.387, 0.903, -3.194], [-3.832, 4.517, -3.194], [-3.832, 0.903, -3.194], [0.0, 0.0, -3.194], [0.0, 3.613, -3.194], [-5.11, 0.0, -3.194], [-5.11, 3.613, -3.194], [-2.555, 0.0, -3.194], [-2.555, 3.613, -3.194], [0.0, 6.323, -1.916], [0.0, 2.71, -1.916], [-5.11, 6.323, -1.916], [-5.11, 2.71, -1.916], [-2.555, 6.323, -1.916], [-2.555, 2.71, -1.916], [-6.387, 1.807, -1.916], [-6.387, 5.42, -1.916], [-3.832, 1.807, -1.916], [-3.832, 5.42, -1.916], [-1.278, 1.807, -1.916], [-1.278, 5.42, -1.916], [-6.387, 0.903, -0.639], [-6.387, 4.517, -0.639], [-3.832, 0.903, -0.639], [-3.832, 4.517, -0.639], [-1.278, 0.903, -0.639], [-1.278, 4.517, -0.639], [-5.11, 3.613, -0.639], [-5.11, 7.227, -0.639], [-2.555, 3.613, -0.639], [-2.555, 7.227, -0.639], [0.0, 3.613, -0.639], [0.0, 7.227, -0.639], [-5.11, 2.71, 0.639], [-5.11, 6.323, 0.639], [-2.555, 2.71, 0.639], [-2.555, 6.323, 0.639], [-7.665, 2.71, 0.639], [-7.665, 6.323, 0.639], [-3.832, 5.42, 0.639], [-3.832, 1.807, 0.639], [-1.278, 5.42, 0.639], [-1.278, 1.807, 0.639], [-6.387, 5.42, 0.639], [-6.387, 1.807, 0.639], [-3.832, 4.517, 1.916], [-3.832, 0.903, 1.916], [-1.278, 4.517, 1.916], [-1.278, 0.903, 1.916], [-6.387, 4.517, 1.916], [-6.387, 0.903, 1.916], [-2.555, 0.0, 1.916], [-2.555, 3.613, 1.916], [0.0, 0.0, 1.916], [0.0, 3.613, 1.916], [-5.11, 0.0, 1.916], [-5.11, 3.613, 1.916], [-2.555, 6.323, 3.194], [-2.555, 2.71, 3.194], [0.0, 6.323, 3.194], [0.0, 2.71, 3.194], [-5.11, 6.323, 3.194], [-5.11, 2.71, 3.194], [-1.278, 1.807, 3.194], [-1.278, 5.42, 3.194], [-6.387, 1.807, 3.194], [-6.387, 5.42, 3.194], [-3.832, 1.807, 3.194], [-3.832, 5.42, 3.194], [-0.001, 3.613, 4.461], [-0.002, 0.002, 4.458], [-6.389, 4.518, 4.466], [-1.281, 0.905, 4.467], [-6.387, 0.904, 4.466], [-1.279, 4.518, 4.466], [-5.109, 3.615, 4.474], [-3.835, 4.518, 4.482], [-2.56, 0.002, 4.475], [-2.56, 3.616, 4.474], [-3.834, 0.906, 4.481], [-5.108, 0.001, 4.475], [-0.0, 2.71, 5.723], [-6.384, 5.429, 5.733], [-0.003, 6.326, 5.72], [-1.286, 1.816, 5.734], [-1.284, 5.426, 5.734], [-6.38, 1.815, 5.733], [-5.109, 2.711, 5.754], [-2.555, 6.322, 5.754], [-5.11, 6.322, 5.755], [-2.561, 2.709, 5.752], [-3.833, 5.416, 5.772], [-3.836, 1.799, 5.774], [-7.667, 3.644, 6.977], [-7.666, 0.03, 6.976], [-6.4, 4.516, 7.008], [-6.401, 0.904, 7.008], [-1.268, 4.516, 7.011], [-1.267, 0.903, 7.008], [-2.544, -0.004, 7.061], [-2.544, 3.608, 7.06], [-5.121, 3.612, 7.061], [-5.124, -0.003, 7.061], [-3.834, 0.867, 7.072], [-3.831, 4.481, 7.069], [-6.467, 1.856, 8.21], [-6.468, 5.468, 8.209], [-1.198, 1.854, 8.209], [-1.197, 5.468, 8.21], [-0.001, 2.788, 8.213], [-0.0, 6.402, 8.214], [-2.526, 2.643, 8.286], [-5.139, 6.256, 8.285], [-5.139, 2.645, 8.286], [-2.525, 6.257, 8.285], [-3.832, 5.433, 8.321], [-3.833, 1.82, 8.322], [0.001, 0.684, 9.995], [-7.664, 4.297, 9.995], [-5.636, 2.54, 10.216], [-5.635, 6.153, 10.216], [-2.027, 2.539, 10.216], [-2.028, 6.153, 10.216], [-3.831, 4.35, 10.289], [-3.831, 0.737, 10.289], [-7.664, 2.467, 11.954], [-7.664, 6.08, 11.955], [-5.77, 0.668, 12.113], [-5.77, 4.281, 12.112], [-1.893, 0.668, 12.113], [-1.893, 4.281, 12.113], [-3.832, 2.48, 12.15], [-3.832, 6.093, 12.15], [-1.906, 6.11, 14.072], [-5.756, 6.11, 14.072], [-1.906, 2.496, 14.072], [-5.756, 2.496, 14.072], [-3.832, 0.678, 14.078], [0.001, 0.699, 14.03], [-3.832, 4.292, 14.078], [0.001, 4.312, 14.029], [-1.918, 0.696, 16.0], [-5.745, 0.696, 16.0], [-1.918, 4.31, 16.0], [-5.745, 4.31, 16.0], [-3.832, 6.111, 16.001], [-7.664, 6.113, 16.0], [-3.832, 2.498, 16.001], [-7.664, 2.5, 16.0], [-1.907, 6.109, 17.921], [-5.755, 6.109, 17.921], [-1.907, 2.495, 17.921], [-5.755, 2.496, 17.921], [-3.832, 0.678, 17.924], [0.001, 0.699, 17.969], [-3.832, 4.291, 17.924], [0.001, 4.312, 17.969]]}}, {"contact_face": "(100)", "contact_strains_percent": [0.6, -5.1], "area_angstrom2": 55.4, "formula": "B96Ir40N96V16", "electron_barrier_eV": 2.97, "hole_barrier_eV": 2.81, "interface_energy_J_per_m2": 3.88, "k_mesh": [6, 4, 1], "largest_force_eV_per_angstrom": 0.207, "relaxation_settled": true, "thickest_mixed_layer_angstrom": 0.0, "contact_atoms": 56, "contact_atoms_over_3.6_angstrom_from_the_semiconductors": 40, "structure_from_the_learned_potential": {"lattice_angstrom": [[5.11, 0.0, 0.0], [0.0, 10.84, 0.0], [1.272, 0.014, 34.452]], "species": ["Ir", "Ir", "Ir", "Ir", "Ir", "Ir", "Ir", "Ir", "V", "V", "V", "Ir", "V", "Ir", "Ir", "Ir", "N", "N", "N", "B", "B", "B", "B", "N", "N", "B", "B", "N", "N", "N", "B", "B", "N", "N", "B", "B", "B", "N", "B", "N", "N", "N", "N", "N", "B", "N", "B", "B", "N", "B", "B", "B", "B", "B", "N", "B", "B", "B", "N", "N", "N", "B", "N", "N", "B", "N", "B", "B", "N", "N", "B", "N", "B", "N", "N", "B", "N", "N", "N", "N", "N", "N", "B", "B", "B", "B", "B", "B", "N", "N", "N", "N", "N", "N", "B", "B", "B", "B", "B", "B", "N", "N", "N", "N", "N", "N", "B", "B", "B", "B", "B", "B", "N", "N", "N", "N", "N", "N", "B", "B", "B", "B", "B", "B", "N", "N", "N", "N", "N", "N", "B", "B", "B", "B", "B", "B", "N", "N", "N", "N", "N", "N", "B", "B", "B", "B", "B", "B", "N", "B", "B", "B", "N", "N", "N", "N", "B", "B", "N", "B", "N", "N", "N", "B", "B", "B", "N", "N", "N", "B", "B", "B", "B", "B", "B", "N", "B", "B", "B", "N", "N", "N", "N", "N", "B", "B", "N", "B", "N", "B", "N", "N", "B", "N", "B", "N", "N", "B", "B", "N", "N", "B", "B", "B", "B", "N", "N", "N", "Ir", "Ir", "Ir", "V", "Ir", "V", "V", "V", "Ir", "Ir", "Ir", "Ir", "Ir", "Ir", "Ir", "Ir", "V", "V", "V", "V", "Ir", "Ir", "Ir", "Ir", "Ir", "Ir", "Ir", "Ir", "Ir", "Ir", "Ir", "Ir", "V", "V", "V", "V", "Ir", "Ir", "Ir", "Ir"], "cartesian_positions_angstrom": [[3.834, 4.713, -13.384], [1.276, 4.716, -13.386], [3.83, 10.144, -13.308], [1.281, 10.145, -13.308], [3.833, 7.42, -13.301], [1.277, 7.42, -13.3], [3.833, 1.98, -13.287], [1.278, 1.978, -13.287], [0.001, 8.774, -11.541], [2.554, 6.118, -11.487], [0.001, 3.3, -11.486], [2.552, 3.454, -11.463], [2.554, 0.687, -11.41], [2.555, 8.769, -11.385], [-0.0, 5.882, -11.387], [-0.002, 0.62, -11.249], [5.111, 9.902, -9.623], [2.558, 2.557, -9.584], [2.561, 9.979, -9.567], [1.219, 1.789, -9.526], [3.8, 9.109, -9.517], [1.317, 9.116, -9.52], [3.896, 1.79, -9.528], [0.002, 2.699, -9.511], [2.556, 6.264, -9.492], [1.265, 5.494, -9.421], [3.849, 5.493, -9.424], [0.002, 6.295, -9.388], [3.818, 8.146, -8.301], [1.284, 8.151, -8.309], [2.555, 3.563, -8.309], [2.55, 7.248, -8.294], [1.282, 4.457, -8.305], [3.825, 4.457, -8.308], [-0.0, 3.598, -8.284], [5.109, 7.287, -8.267], [2.553, 0.035, -8.276], [1.258, 0.872, -8.274], [5.112, -0.01, -8.273], [3.851, 0.869, -8.28], [2.556, 9.942, -7.017], [2.555, 2.679, -7.023], [-0.002, 9.923, -7.021], [2.554, 6.322, -7.016], [3.828, 9.043, -6.999], [0.001, 6.321, -7.009], [1.284, 5.413, -6.999], [1.283, 9.044, -7.004], [0.0, 2.699, -7.004], [3.828, 5.415, -7.004], [1.269, 1.8, -6.996], [3.842, 1.798, -6.998], [-0.001, 3.608, -5.736], [2.556, 3.605, -5.747], [1.279, 4.502, -5.745], [-0.002, 0.0, -5.737], [2.555, 7.223, -5.735], [2.553, 0.008, -5.733], [3.83, 4.506, -5.748], [3.829, 8.128, -5.744], [1.277, 8.126, -5.749], [-0.002, 7.223, -5.732], [3.832, 0.898, -5.739], [1.272, 0.898, -5.739], [1.284, 5.417, -4.466], [5.107, 9.933, -4.475], [3.831, 5.418, -4.465], [3.836, 1.806, -4.461], [2.556, 6.324, -4.468], [2.554, 2.705, -4.476], [1.277, 9.031, -4.463], [2.553, 9.936, -4.475], [3.83, 9.032, -4.46], [-0.0, 2.709, -4.469], [5.112, 6.318, -4.468], [1.275, 1.806, -4.461], [3.832, 4.517, -3.194], [3.832, 8.13, -3.194], [3.832, 0.903, -3.194], [1.278, 4.517, -3.194], [1.278, 8.13, -3.194], [1.278, 0.903, -3.194], [0.0, 7.227, -3.194], [0.0, 0.0, -3.194], [0.0, 3.613, -3.194], [2.555, 7.227, -3.194], [2.555, 0.0, -3.194], [2.555, 3.613, -3.194], [0.0, 6.323, -1.916], [0.0, 9.936, -1.916], [0.0, 2.71, -1.916], [2.555, 6.323, -1.916], [2.555, 9.936, -1.916], [2.555, 2.71, -1.916], [1.278, 9.033, -1.916], [1.278, 1.807, -1.916], [1.278, 5.42, -1.916], [3.832, 9.033, -1.916], [3.832, 1.807, -1.916], [3.832, 5.42, -1.916], [1.278, 8.13, -0.639], [1.278, 0.903, -0.639], [1.278, 4.517, -0.639], [3.832, 8.13, -0.639], [3.832, 0.903, -0.639], [3.832, 4.517, -0.639], [2.555, 0.0, -0.639], [2.555, 3.613, -0.639], [2.555, 7.227, -0.639], [5.11, 0.0, -0.639], [5.11, 3.613, -0.639], [5.11, 7.227, -0.639], [2.555, 9.936, 0.639], [2.555, 2.71, 0.639], [2.555, 6.323, 0.639], [0.0, 9.936, 0.639], [0.0, 2.71, 0.639], [0.0, 6.323, 0.639], [3.832, 1.807, 0.639], [3.832, 5.42, 0.639], [3.832, 9.033, 0.639], [1.278, 1.807, 0.639], [1.278, 5.42, 0.639], [1.278, 9.033, 0.639], [3.832, 0.903, 1.916], [3.832, 4.517, 1.916], [3.832, 8.13, 1.916], [1.278, 0.903, 1.916], [1.278, 4.517, 1.916], [1.278, 8.13, 1.916], [0.0, 3.613, 1.916], [0.0, 7.227, 1.916], [0.0, 0.0, 1.916], [2.555, 3.613, 1.916], [2.555, 7.227, 1.916], [2.555, 0.0, 1.916], [0.0, 2.71, 3.194], [0.0, 6.323, 3.194], [0.0, 9.936, 3.194], [2.555, 2.71, 3.194], [2.555, 6.323, 3.194], [2.555, 9.936, 3.194], [1.278, 5.42, 3.194], [1.278, 9.033, 3.194], [1.278, 1.807, 3.194], [3.832, 5.42, 3.194], [3.832, 9.033, 3.194], [3.832, 1.807, 3.194], [1.268, 0.9, 4.463], [-0.006, 7.223, 4.462], [2.546, 7.223, 4.463], [-0.01, 3.612, 4.463], [1.268, 4.512, 4.471], [1.268, 8.127, 4.465], [3.824, 8.126, 4.475], [3.825, 4.516, 4.472], [-0.007, -0.004, 4.466], [2.544, -0.004, 4.464], [3.822, 0.897, 4.472], [2.55, 3.614, 4.462], [2.55, 6.318, 5.74], [-0.016, 2.706, 5.746], [-0.006, 6.318, 5.741], [3.826, 5.425, 5.73], [1.265, 1.802, 5.73], [1.274, 5.422, 5.731], [2.545, 9.93, 5.749], [5.1, 9.929, 5.749], [2.544, 2.707, 5.747], [3.821, 1.805, 5.736], [1.269, 9.025, 5.735], [3.824, 9.029, 5.745], [2.548, 7.221, 6.996], [5.099, 3.621, 7.003], [0.001, 7.221, 6.999], [1.274, 8.117, 7.004], [5.108, -0.007, 7.011], [2.554, 3.625, 7.001], [2.553, -0.004, 7.01], [1.274, 0.912, 7.015], [3.826, 4.521, 7.011], [1.269, 4.506, 7.017], [3.831, 0.904, 7.017], [3.829, 8.108, 7.023], [1.276, 1.869, 8.276], [3.83, 5.457, 8.269], [2.534, 6.295, 8.278], [1.274, 5.412, 8.273], [0.015, 6.295, 8.279], [1.276, 9.023, 8.284], [5.105, 2.736, 8.314], [2.556, 2.734, 8.307], [3.832, 1.838, 8.298], [5.1, 9.884, 8.323], [3.832, 8.987, 8.312], [2.561, 9.883, 8.318], [1.27, 0.882, 9.396], [2.534, 0.081, 9.434], [0.004, 0.084, 9.436], [3.823, 0.858, 9.501], [1.272, 8.131, 9.518], [5.073, 3.704, 9.527], [2.587, 3.7, 9.525], [0.057, 7.213, 9.531], [2.486, 7.212, 9.531], [3.83, 4.572, 9.573], [3.826, 7.985, 9.594], [1.275, 4.496, 9.632], [1.275, 6.048, 11.254], [1.274, 0.466, 11.395], [3.83, 3.359, 11.392], [3.832, 6.117, 11.408], [3.83, 8.884, 11.472], [1.274, 8.735, 11.492], [3.828, 0.708, 11.492], [1.274, 3.364, 11.545], [2.553, 7.406, 13.292], [5.106, 7.409, 13.293], [2.551, 2.009, 13.306], [5.106, 2.01, 13.308], [2.552, 4.734, 13.314], [5.103, 4.734, 13.315], [2.55, 10.145, 13.395], [5.108, 10.145, 13.397], [1.277, 8.799, 15.32], [3.832, 6.068, 15.352], [1.277, 3.371, 15.307], [3.832, 0.625, 15.345], [3.827, 8.741, 15.286], [1.272, 6.086, 15.261], [3.827, 3.36, 15.264], [1.273, 0.688, 15.297], [2.55, 10.136, 17.237], [5.106, 7.431, 17.23], [2.55, 4.716, 17.222], [5.107, 2.011, 17.229], [2.551, 7.429, 17.232], [5.107, 4.714, 17.223], [2.551, 2.01, 17.23], [5.108, 10.134, 17.237], [1.276, 8.791, 19.15], [3.831, 6.045, 19.113], [1.276, 3.384, 19.137], [3.832, 0.648, 19.104], [3.826, 8.781, 19.194], [1.271, 6.108, 19.162], [3.826, 3.324, 19.172], [1.272, 0.668, 19.198]]}, "structure_relaxed_in_r2scan": {"lattice_angstrom": [[5.11, 0.0, 0.0], [0.0, 10.84, 0.0], [1.28, 0.001, 34.459]], "species": ["Ir", "Ir", "Ir", "Ir", "Ir", "Ir", "Ir", "Ir", "V", "V", "V", "Ir", "V", "Ir", "Ir", "Ir", "N", "N", "N", "B", "B", "B", "B", "N", "N", "B", "B", "N", "N", "N", "B", "B", "N", "N", "B", "B", "B", "N", "B", "N", "N", "N", "N", "N", "B", "N", "B", "B", "N", "B", "B", "B", "B", "B", "N", "B", "B", "B", "N", "N", "N", "B", "N", "N", "B", "N", "B", "B", "N", "N", "B", "N", "B", "N", "N", "B", "N", "N", "N", "N", "N", "N", "B", "B", "B", "B", "B", "B", "N", "N", "N", "N", "N", "N", "B", "B", "B", "B", "B", "B", "N", "N", "N", "N", "N", "N", "B", "B", "B", "B", "B", "B", "N", "N", "N", "N", "N", "N", "B", "B", "B", "B", "B", "B", "N", "N", "N", "N", "N", "N", "B", "B", "B", "B", "B", "B", "N", "N", "N", "N", "N", "N", "B", "B", "B", "B", "B", "B", "N", "B", "B", "B", "N", "N", "N", "N", "B", "B", "N", "B", "N", "N", "N", "B", "B", "B", "N", "N", "N", "B", "B", "B", "B", "B", "B", "N", "B", "B", "B", "N", "N", "N", "N", "N", "B", "B", "N", "B", "N", "B", "N", "N", "B", "N", "B", "N", "N", "B", "B", "N", "N", "B", "B", "B", "B", "N", "N", "N", "Ir", "Ir", "Ir", "V", "Ir", "V", "V", "V", "Ir", "Ir", "Ir", "Ir", "Ir", "Ir", "Ir", "Ir", "V", "V", "V", "V", "Ir", "Ir", "Ir", "Ir", "Ir", "Ir", "Ir", "Ir", "Ir", "Ir", "Ir", "Ir", "V", "V", "V", "V", "Ir", "Ir", "Ir", "Ir"], "cartesian_positions_angstrom": [[3.83, 4.719, -13.373], [1.278, 4.719, -13.373], [3.831, 10.151, -13.32], [1.276, 10.151, -13.32], [3.835, 7.432, -13.303], [1.273, 7.432, -13.303], [3.833, 1.989, -13.289], [1.274, 1.989, -13.288], [-0.001, 8.788, -11.541], [2.554, 6.137, -11.462], [-0.002, 3.327, -11.458], [2.554, 3.439, -11.469], [2.554, 0.72, -11.429], [2.554, 8.745, -11.399], [-0.001, 5.967, -11.424], [-0.001, 0.648, -11.274], [5.109, 9.92, -9.655], [2.554, 2.588, -9.574], [2.553, 10.005, -9.59], [1.21, 1.812, -9.557], [3.787, 9.124, -9.542], [1.32, 9.122, -9.541], [3.898, 1.812, -9.557], [-0.001, 2.732, -9.504], [2.554, 6.267, -9.488], [1.264, 5.491, -9.448], [3.843, 5.491, -9.448], [-0.001, 6.29, -9.412], [3.824, 8.164, -8.319], [1.287, 8.162, -8.317], [2.554, 3.575, -8.326], [2.556, 7.255, -8.318], [1.284, 4.477, -8.307], [3.825, 4.476, -8.306], [-0.0, 3.615, -8.293], [5.11, 7.292, -8.304], [2.555, 0.044, -8.297], [1.26, 0.883, -8.296], [5.109, -0.002, -8.288], [3.85, 0.884, -8.294], [2.557, 9.946, -7.026], [2.555, 2.689, -7.026], [-0.001, 9.931, -7.024], [2.554, 6.332, -7.022], [3.828, 9.044, -7.019], [0.0, 6.333, -7.021], [1.282, 5.422, -7.021], [1.284, 9.047, -7.02], [0.0, 2.703, -7.007], [3.828, 5.423, -7.021], [1.27, 1.799, -7.014], [3.84, 1.799, -7.014], [0.0, 3.608, -5.745], [2.554, 3.606, -5.751], [1.279, 4.515, -5.747], [0.001, -0.001, -5.739], [2.555, 7.229, -5.748], [2.555, 0.0, -5.742], [3.83, 4.513, -5.75], [3.832, 8.132, -5.746], [1.28, 8.133, -5.75], [0.001, 7.228, -5.747], [3.834, 0.896, -5.74], [1.277, 0.898, -5.738], [1.278, 5.421, -4.47], [5.111, 9.934, -4.468], [3.832, 5.418, -4.472], [3.833, 1.805, -4.468], [2.556, 6.324, -4.47], [2.556, 2.707, -4.468], [1.279, 9.032, -4.47], [2.554, 9.936, -4.468], [3.832, 9.034, -4.469], [-0.001, 2.71, -4.464], [5.109, 6.324, -4.47], [1.277, 1.807, -4.467], [3.832, 4.517, -3.194], [3.832, 8.13, -3.194], [3.832, 0.903, -3.194], [1.278, 4.517, -3.194], [1.278, 8.13, -3.194], [1.278, 0.903, -3.194], [0.0, 7.227, -3.194], [0.0, 0.0, -3.194], [0.0, 3.613, -3.194], [2.555, 7.227, -3.194], [2.555, 0.0, -3.194], [2.555, 3.613, -3.194], [0.0, 6.323, -1.916], [0.0, 9.936, -1.916], [0.0, 2.71, -1.916], [2.555, 6.323, -1.916], [2.555, 9.936, -1.916], [2.555, 2.71, -1.916], [1.278, 9.033, -1.916], [1.278, 1.807, -1.916], [1.278, 5.42, -1.916], [3.832, 9.033, -1.916], [3.832, 1.807, -1.916], [3.832, 5.42, -1.916], [1.278, 8.13, -0.639], [1.278, 0.903, -0.639], [1.278, 4.517, -0.639], [3.832, 8.13, -0.639], [3.832, 0.903, -0.639], [3.832, 4.517, -0.639], [2.555, 0.0, -0.639], [2.555, 3.613, -0.639], [2.555, 7.227, -0.639], [5.11, 0.0, -0.639], [5.11, 3.613, -0.639], [5.11, 7.227, -0.639], [2.555, 9.936, 0.639], [2.555, 2.71, 0.639], [2.555, 6.323, 0.639], [0.0, 9.936, 0.639], [0.0, 2.71, 0.639], [0.0, 6.323, 0.639], [3.832, 1.807, 0.639], [3.832, 5.42, 0.639], [3.832, 9.033, 0.639], [1.278, 1.807, 0.639], [1.278, 5.42, 0.639], [1.278, 9.033, 0.639], [3.832, 0.903, 1.916], [3.832, 4.517, 1.916], [3.832, 8.13, 1.916], [1.278, 0.903, 1.916], [1.278, 4.517, 1.916], [1.278, 8.13, 1.916], [0.0, 3.613, 1.916], [0.0, 7.227, 1.916], [0.0, 0.0, 1.916], [2.555, 3.613, 1.916], [2.555, 7.227, 1.916], [2.555, 0.0, 1.916], [0.0, 2.71, 3.194], [0.0, 6.323, 3.194], [0.0, 9.936, 3.194], [2.555, 2.71, 3.194], [2.555, 6.323, 3.194], [2.555, 9.936, 3.194], [1.278, 5.42, 3.194], [1.278, 9.033, 3.194], [1.278, 1.807, 3.194], [3.832, 5.42, 3.194], [3.832, 9.033, 3.194], [3.832, 1.807, 3.194], [1.28, 0.904, 4.471], [0.004, 7.228, 4.467], [2.557, 7.23, 4.465], [0.003, 3.616, 4.467], [1.282, 4.515, 4.47], [1.28, 8.134, 4.469], [3.836, 8.131, 4.472], [3.835, 4.518, 4.471], [-0.0, 0.003, 4.468], [2.56, 0.002, 4.469], [3.834, 0.909, 4.474], [2.56, 3.613, 4.469], [2.558, 6.324, 5.74], [0.005, 2.72, 5.748], [0.005, 6.324, 5.743], [3.836, 5.425, 5.743], [1.281, 1.812, 5.745], [1.281, 5.423, 5.739], [2.56, 9.942, 5.751], [5.11, 9.944, 5.75], [2.558, 2.719, 5.752], [3.836, 1.818, 5.747], [1.28, 9.038, 5.747], [3.836, 9.035, 5.749], [2.548, 7.226, 7.015], [5.107, 3.629, 7.022], [0.006, 7.227, 7.017], [1.278, 8.13, 7.009], [5.104, 0.011, 7.022], [2.56, 3.63, 7.023], [2.557, 0.009, 7.023], [1.277, 0.922, 7.021], [3.834, 4.528, 7.027], [1.278, 4.515, 7.024], [3.83, 0.919, 7.02], [3.832, 8.119, 7.023], [1.278, 1.875, 8.306], [3.831, 5.468, 8.297], [2.534, 6.306, 8.294], [1.276, 5.418, 8.29], [0.018, 6.305, 8.294], [1.277, 9.04, 8.297], [5.102, 2.746, 8.32], [2.563, 2.746, 8.321], [3.832, 1.84, 8.318], [5.103, 9.902, 8.306], [3.833, 8.998, 8.326], [2.562, 9.901, 8.307], [1.279, 0.873, 9.414], [2.544, 0.074, 9.449], [0.013, 0.076, 9.449], [3.833, 0.851, 9.488], [1.28, 8.154, 9.504], [5.066, 3.706, 9.543], [2.602, 3.707, 9.543], [0.068, 7.235, 9.556], [2.491, 7.235, 9.557], [3.834, 4.59, 9.591], [3.834, 8.014, 9.576], [1.278, 4.5, 9.655], [1.279, 6.07, 11.274], [1.279, 0.547, 11.424], [3.834, 3.327, 11.4], [3.834, 6.142, 11.43], [3.834, 8.86, 11.471], [1.279, 8.749, 11.458], [3.834, 0.719, 11.462], [1.279, 3.371, 11.541], [2.554, 7.41, 13.289], [5.113, 7.41, 13.29], [2.553, 2.013, 13.303], [5.114, 2.013, 13.303], [2.556, 4.732, 13.321], [5.111, 4.732, 13.321], [2.558, 10.14, 13.374], [5.11, 10.14, 13.374], [1.278, 8.804, 15.328], [3.834, 6.075, 15.318], [1.279, 3.365, 15.31], [3.834, 0.643, 15.324], [3.834, 8.758, 15.288], [1.279, 6.074, 15.264], [3.834, 3.371, 15.274], [1.279, 0.666, 15.305], [2.556, 10.136, 17.236], [5.112, 7.43, 17.226], [2.556, 4.716, 17.224], [5.111, 2.01, 17.234], [2.556, 7.431, 17.227], [5.111, 4.716, 17.224], [2.556, 2.011, 17.234], [5.111, 10.136, 17.236], [1.279, 8.784, 19.15], [3.833, 6.062, 19.136], [1.279, 3.384, 19.132], [3.833, 0.654, 19.141], [3.834, 8.791, 19.186], [1.278, 6.086, 19.155], [3.834, 3.338, 19.172], [1.278, 0.654, 19.196]]}}], "notes_on_the_results": {"notes": ["the search could add or remove atoms at the chemical potentials given, as if from a reservoir, and the interface energy includes what that gained; had the two crystals been their only source, with pure elements left over, the same cells would give 4.43 J/m², or less if those elements reacted in turn"]}, "run_times": ["structure search with the learned potential PET-MAD, 4 runs (164 to 248 atoms): 744 to 1,137 s each on 16 vCPUs (AMD EPYC, Intel Xeon).", "r²SCAN relaxation in our DFT code, 2 runs (236 to 248 atoms): 606 to 652 s each on 16 vCPUs (Intel Xeon).", "r²SCAN single point in our DFT code (236 atoms): 2,134 s on 16 vCPUs (Intel Xeon).", "r²SCAN single point in our DFT code (248 atoms): 387 s on 16 vCPUs (Intel Xeon)."]}